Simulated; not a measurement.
{"material": "amorphous Ta₅₅Hf₄₅ oxide", "family": "amorphous high-κ oxides", "design": {"base": "Hf", "second": "Ta", "second_percent": 55, "third": null, "third_percent": 0, "fourth": null, "fourth_percent": 0, "nitrogen": 0}, "nominal_atomic_percent": {"Hf": 13.74, "O": 69.47, "Ta": 16.79}, "method": "One cell of this glass, which learned potentials quenched from the melt and DFT then relaxed. One cell's values scatter about the glass's. Springs kept the hot anions from pairing. So fast a quench leaves more disorder than a real glass has, and the composition may really crystallise or unmix. VASP then calculated the cells in r²SCAN+rVV10 at one k-point, without spin. A cell counts as relaxed if no force is over 0.15 eV/Å. A learned potential proposes how the ions follow a strain or a field, and directions in which it slides are pinned. That can leave one cell's modulus a fifth too high. The moduli are Voigt's averages, an upper bound. Neighbours are counted within 1.32 times the cation's usual distance to its three nearest anions, and their means are over the cations. The mean bond length averages each kind of bond's median. The formation energy is from the elements' crystals and molecules, whose runs had their own cutoff and k-meshes, with no correction. The electrons' responses are plain r²SCAN's. The spectrum is of independent electrons on a finer mesh, with the empty bands raised by HSE06's shift. Tauc's line is fitted where α is 30,000 to 200,000 per cm, and no gap is given where it ends well below the cells' lowest transitions. The index is at 633 nm, from ε∞ in a finite field, with that spectrum's dispersion.", "check_against_measurements": {"summary": "Against measurements on dense films and bulk glasses of oxides and oxynitrides, this method's mean error, and its root-mean-square error in a change, were: density 1% low and 5% (45 cases); Young's modulus 18% low and 21% (29 cases); index 1% high and 3% (34 cases); dielectric constant κ 3% low and 37% (76 cases); Tauc gap 13% low and 23% (31 cases, and 1 with no value). Over amorphous materials of all sorts, they were 1% high and 2% for 50 bond lengths, and 1% high and 13% for 53 coordination numbers. No formation energy or thermal conductivity was compared.", "properties": {"density": {"bar": "met", "least_change_taken_as_resolved": "12%"}, "Young's modulus": {"bar": "missed, with an error in a change of 21% (23% among films), against a bar of 11% and 64% for predicting no change", "least_change_taken_as_resolved": "26%"}, "refractive index": {"bar": "missed, with an error in a change of 4.1% among films, against a bar of 3.5% and 19% for predicting no change", "least_change_taken_as_resolved": "7%"}, "dielectric constant κ": {"bar": "missed, with an error in a change of 37% (45% among films), against a bar of 15% and 90% for predicting no change", "least_change_taken_as_resolved": "57%"}, "Tauc gap": {"bar": "missed, with an error in a change of 23%, against a bar of 9% and 39% for predicting no change", "least_change_taken_as_resolved": "26%"}, "mean bond length": {"bar": "missed, with an error in a change of 2.7% among films, against a bar of 2% and 22% for predicting no change", "least_change_taken_as_resolved": "4%"}, "mean coordination number": {"bar": "missed, with an error in a change of 13% (15% among films), against a bar of 10% and 69% for predicting no change", "least_change_taken_as_resolved": "17%"}}}, "atoms_in_the_cell": {"Hf": 14, "O": 68, "Ta": 16}, "density_g_per_cm3": 8.211, "youngs_modulus_gpa": 103.113, "mean_coordination": 5.8, "mean_bond_length_angstrom": 2.019, "formation_energy_ev_per_atom": -3.312, "bulk_modulus_gpa": 73.344, "shear_modulus_gpa": 40.734, "failures": [], "structure_from_the_learned_potential": {"cubic_cell_side_angstrom": 11.029, "positions_angstrom": {"Hf": [[6.925, 4.749, 1.197], [4.542, 3.476, 5.814], [0.779, 0.189, 0.686], [10.961, 8.606, 9.426], [5.522, 5.598, 8.998], [8.485, 7.147, 6.955], [7.672, 7.954, 10.098], [4.546, 2.083, 2.415], [2.127, 8.147, 2.323], [2.21, 9.737, 7.454], [8.222, 9.999, 5.441], [7.215, 3.212, 4.008], [3.848, 5.513, 0.806], [5.721, 10.038, 7.571]], "O": [[8.614, 10.484, 3.327], [1.679, 10.814, 5.774], [9.529, 8.148, 0.04], [0.022, 0.308, 2.53], [10.362, 1.926, 0.232], [7.175, 0.383, 6.771], [0.945, 8.016, 4.025], [6.936, 8.016, 2.987], [1.958, 9.82, 1.328], [4.909, 0.482, 8.891], [7.687, 4.977, 3.074], [0.498, 6.583, 9.483], [9.027, 2.428, 8.556], [7.15, 8.799, 6.775], [6.808, 9.761, 9.289], [5.914, 3.114, 7.379], [0.347, 9.28, 7.647], [3.654, 3.746, 1.815], [4.553, 9.852, 10.84], [2.686, 6.021, 2.575], [5.739, 4.578, 4.619], [5.461, 5.892, 2.098], [4.302, 10.429, 6.059], [9.083, 8.197, 8.622], [1.952, 1.77, 0.051], [6.405, 9.95, 4.479], [8.025, 3.597, 10.944], [3.529, 6.167, 9.625], [3.066, 5.003, 5.069], [4.73, 5.417, 7.155], [3.278, 0.581, 3.579], [5.452, 4.642, 10.759], [4.256, 8.783, 8.174], [0.573, 3.756, 9.407], [8.872, 2.313, 3.201], [3.713, 8.829, 3.497], [3.443, 7.546, 0.797], [7.038, 1.378, 9.369], [3.164, 2.909, 4.01], [5.524, 10.949, 2.429], [6.313, 2.929, 2.139], [5.637, 7.357, 10.037], [10.785, 10.364, 10.351], [1.027, 3.355, 2.182], [9.632, 0.363, 5.524], [4.881, 7.064, 4.97], [0.541, 5.285, 4.114], [3.346, 3.29, 9.087], [10.204, 6.292, 6.345], [7.53, 6.391, 5.353], [2.084, 8.784, 9.507], [2.325, 0.439, 8.628], [9.363, 8.399, 5.331], [7.354, 6.275, 8.506], [8.126, 2.898, 5.812], [0.516, 2.148, 4.622], [7.043, 9.358, 0.629], [5.522, 2.069, 4.508], [2.025, 4.809, 0.106], [0.61, 7.272, 1.271], [7.639, 0.776, 0.6], [4.7, 1.41, 0.275], [2.104, 5.609, 7.358], [9.537, 6.89, 2.981], [3.066, 2.211, 6.462], [10.317, 4.829, 0.714], [7.948, 6.348, 0.464], [2.55, 8.075, 6.282]], "Ta": [[3.828, 8.339, 10.097], [9.913, 6.645, 1.159], [0.581, 3.485, 0.299], [10.6, 6.926, 4.59], [2.07, 4.445, 3.348], [7.085, 9.795, 2.463], [8.597, 1.994, 10.426], [6.324, 6.376, 3.953], [4.525, 10.27, 4.194], [3.381, 1.578, 9.661], [1.716, 5.266, 9.139], [3.434, 6.483, 6.178], [7.523, 2.14, 7.394], [6.093, 0.081, 10.59], [10.076, 1.119, 3.87], [2.179, 1.389, 5.074]]}}, "structure_relaxed_by_dft": {"cubic_cell_side_angstrom": 10.944, "positions_angstrom": {"Hf": [[6.897, 4.59, 1.151], [4.365, 3.687, 5.625], [0.841, 0.251, 0.81], [10.79, 8.487, 9.544], [5.526, 5.183, 8.818], [8.42, 7.107, 6.905], [7.471, 7.768, 10.011], [4.548, 2.087, 2.441], [2.071, 8.099, 2.156], [1.814, 9.724, 7.365], [8.169, 10.039, 5.405], [7.19, 3.26, 4.042], [3.883, 5.467, 0.746], [5.617, 9.862, 7.421]], "O": [[8.636, 10.56, 3.344], [1.442, 10.8, 5.679], [9.219, 8.194, 0.136], [0.209, 0.379, 2.711], [10.33, 1.888, 0.429], [6.992, 0.391, 6.761], [0.934, 8.03, 3.866], [7.003, 8.09, 2.922], [2.121, 9.85, 1.295], [4.862, 0.431, 8.714], [7.665, 4.975, 2.997], [0.434, 6.458, 9.387], [9.082, 2.151, 8.642], [7.125, 8.749, 6.636], [6.606, 9.477, 9.141], [6.227, 3.33, 8.045], [0.007, 9.394, 7.773], [3.702, 3.754, 1.856], [4.349, 9.67, 10.462], [2.566, 6.017, 2.424], [5.763, 4.657, 4.58], [5.47, 5.896, 2.05], [4.18, 10.25, 5.936], [8.989, 8.011, 8.646], [1.987, 1.779, 0.036], [6.388, 10.016, 4.346], [8.006, 3.319, 10.934], [3.528, 5.924, 9.458], [3.115, 5.243, 4.969], [4.671, 5.238, 7.01], [3.263, 0.621, 3.578], [5.412, 4.436, 10.717], [4.379, 8.13, 7.789], [0.531, 3.66, 9.326], [8.93, 2.446, 3.294], [3.7, 8.693, 3.315], [3.292, 7.448, 0.595], [7.091, 1.052, 9.418], [3.102, 2.999, 4.068], [5.427, 10.902, 2.335], [6.356, 2.838, 2.155], [5.535, 7.028, 10.079], [10.695, 10.274, 10.468], [1.084, 3.322, 2.198], [9.508, 0.542, 5.631], [4.97, 7.171, 4.979], [0.474, 5.298, 4.104], [3.332, 3.263, 8.953], [10.19, 6.334, 6.345], [7.657, 6.403, 5.164], [2.047, 8.568, 9.183], [2.227, 0.421, 8.535], [9.376, 8.474, 5.31], [7.203, 6.211, 8.341], [7.919, 2.938, 5.926], [0.586, 2.316, 4.757], [6.706, 9.188, 0.595], [5.454, 2.165, 4.451], [2.028, 4.757, 0.062], [0.508, 7.467, 0.964], [7.595, 0.489, 0.81], [4.676, 1.326, 0.198], [2.138, 5.682, 7.257], [9.477, 6.921, 2.953], [3.227, 2.152, 6.449], [10.282, 4.828, 0.772], [7.956, 6.133, 0.355], [2.307, 8.111, 6.161]], "Ta": [[3.805, 8.04, 9.784], [9.768, 6.639, 1.145], [0.598, 3.481, 0.322], [10.513, 7.002, 4.581], [2.006, 4.519, 3.367], [7.115, 9.919, 2.362], [8.609, 1.697, 10.507], [6.358, 6.452, 3.829], [4.472, 10.13, 4.075], [3.363, 1.541, 9.522], [1.68, 5.164, 8.99], [3.51, 6.73, 6.24], [7.529, 2.091, 7.542], [5.946, 10.833, 10.519], [10.099, 1.232, 3.985], [2.216, 1.412, 5.096]]}}, "run_times": ["melt and quench on the learned potential PET-MAD-S 1.6, 6 runs (98 to 102 atoms): 3,656 to 4,637 s each on 4 vCPUs (Intel Xeon).", "r²SCAN+rVV10 relaxation in VASP, 6 runs (98 to 102 atoms): 381 to 3,052 s each on 16 vCPUs (AMD EPYC, Intel Xeon).", "r²SCAN response to a field in VASP, 4 runs (98 to 102 atoms): 1,253 to 2,484 s each on 16 vCPUs (AMD EPYC, Intel Xeon).", "r²SCAN+rVV10 force constants in VASP, 4 runs (98 to 102 atoms): 542 to 942 s each on 16 vCPUs (AMD EPYC, Intel Xeon).", "r²SCAN+rVV10 elastic constants in VASP, 6 runs (98 to 102 atoms): 823 to 1,348 s each on 16 vCPUs (AMD EPYC, Intel Xeon).", "HSE06 levels in VASP, 4 runs (98 to 102 atoms): 168 to 275 s each on 16 vCPUs (AMD EPYC, Intel Xeon).", "r²SCAN optical spectrum in VASP, 4 runs (98 to 102 atoms): 431 to 708 s each on 16 vCPUs (AMD EPYC, Intel Xeon)."]}